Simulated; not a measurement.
{"material": "amorphous SiO₂/largely crystalline HfO₂ with an oxide layer of 75% Nb and 25% Dy", "family": "dipole layers between amorphous silica and largely crystalline hafnia", "design": {"dopant": "Dy", "codopant": "Nb", "share": 75}, "added_cations_1e14_per_cm2": {"Dy": 1.81, "Nb": 5.44}, "method": "Learned potentials made this structure. NEP89 quenched the two films, and PET-MAD relaxed them, and then, with every mass set to 25 u, melted the middle of the stack at 5000 K, held it at 3200 K for 4.5 ps, cooled it to 1400 K in 9 ps and then to 100 K, and relaxed it. r²SCAN in our DFT code at 500 eV (PAW, Γ point, dipole correction) then relaxed it for up to 12 steps, towards 0.12 eV/Å. Atoms tagged 0 stayed where the potentials put them, and those tagged 2 moved as one body. The undoped stacks' and crystalline oxides' values were calculated beforehand in our DFT code, with the same PAW files. A threshold shift is the vacuum step of a blank, which is the same stack with a layer of HfO₂, less this stack's. The learned potential is poor for open 4f shells, so it melted Y in place of Dy, and only the DFT relaxation tells the two apart. There Dy is trivalent, with its 4f electrons held in the core, so their levels are left out of the gap.", "check_against_measurements": "This method missed its check: for six elements, differences between mean shifts were 0.32 V off, where 0.25 was allowed and predicting no change gives 0.44. That supports a large change's direction, and not its size. The other quantities are unchecked. Measured with Dy alone, in other stacks: about −0.25 V from a 1 nm cap, of which an unknown share reached the interface (Van Elshocht et al., Journal of Vacuum Science and Technology B 27, 209, 2009). No measured shift was compared for Nb.", "limits": "There is no silicon channel, gate metal or fixed charge, and the layer was put at the interface by hand. The potentials have no explicit long-range electrostatics. PET-MAD's energies favour large dipoles more than r²SCAN's do, so it probably exaggerates differences between layers. The slab's free faces can set its gap. The melt's height is fixed by an assumed volume for each oxide, which the added thickness mostly repeats.", "note": "This is one small glass. Its step scatters from glass to glass by 0.6 to 1.2 V, depending on the layer, so only the mean of many is a prediction. A state's shares are as our DFT code divides it among the atoms, and another division would give other shares.", "caution": "Some of these results are doubtful; see the notes after them.", "zero_of_the_shifts": "The blank only adds HfO₂ to HfO₂, which should shift nothing, yet its vacuum step lies 0.26 ± 0.05 V from that of the stack with no layer, for an unknown cause. So the zero of these shifts is unsure by about that much, and those from the blank were mostly more negative than the measured ones. This layer's mean shift is negative from the blank and positive from the stack with no layer, so the calculation doesn't show which way it moves a threshold.", "threshold_shift_of_all_cells_V": {"mean": -0.151, "standard_error": 0.07, "cells": 128, "mean_from_the_stack_with_no_layer": 0.113}, "r2SCAN": {"vacuum_step_hafnia_less_silica_eV": -0.974, "slab_gap_eV": 3.206, "highest_filled_state_shares": {"Si": 0.0, "O": 0.93, "Hf": 0.04, "Nb": 0.0, "Dy": 0.03}, "lowest_empty_state_shares": {"Si": 0.01, "O": 0.31, "Hf": 0.01, "Nb": 0.67, "Dy": 0.0}, "threshold_shift_V": -0.631, "largest_force_left_eV_per_angstrom": 0.061, "dopants": {"Dy": {"effective_coordination_number": 6.62, "oxygen_bond_angstrom": 2.302, "share_of_its_oxygens_on_Si": 0.17, "share_of_its_oxygens_on_Hf": 0.58}, "Nb": {"effective_coordination_number": 4.8, "oxygen_bond_angstrom": 1.924, "share_of_its_oxygens_on_Si": 0.08, "share_of_its_oxygens_on_Hf": 0.56}}, "Si_O_Si_bridges": 46, "oxygens_on_one_Si": 4, "O_O_bonds": 0}, "structure_from_the_learned_potentials": {"cell_angstrom": [10.5, 10.5, 30.0], "elements": "Si Si O O Si O O Si O Si Si Si O O O O Si Si O O O O Si O O O O O Si O Si O O O O O Si O Si O Si O O O O O O O O O Si O Si Si Si Si O Si O O O O O Si Si O O O O O O Si O Hf O Hf O O O O O O O O O Hf O Hf Hf O O O O O O Hf Hf O Hf Hf O O O O O O Hf Hf O Hf Hf Hf O O Hf O Hf O O Hf O Hf O O Hf Hf O Hf O O O O O O Hf O O O O Hf O Hf O O O O O O Nb O O Nb Dy O O Nb O Dy O O O O Nb O O O Nb Nb O O", "tags": "01100001000110100010110101011010010101101011100000010111000111101101010122212111112121121221121211112112222111212221222222221211222111221122111111111111111111111111111111", "positions_angstrom": [[4.136, 7.156, 6.519], [8.838, 7.914, 11.278], [1.137, 6.348, 14.696], [8.192, 3.64, 8.837], [0.783, 10.255, 6.171], [3.46, 0.611, 9.203], [5.888, 6.121, 8.737], [3.928, 7.798, 12.153], [10.328, 5.417, 8.116], [1.398, 2.364, 6.664], [1.23, 7.497, 6.09], [6.499, 6.525, 13.05], [0.539, 9.596, 14.476], [1.045, 3.868, 6.24], [3.342, 5.1, 10.976], [9.166, 0.664, 9.036], [3.33, 0.616, 7.595], [4.938, 7.411, 9.134], [5.141, 7.48, 13.224], [4.761, 0.127, 7.056], [7.498, 1.554, 10.611], [5.816, 5.21, 12.455], [5.347, 4.935, 7.715], [3.424, 1.154, 11.815], [4.253, 4.158, 8.624], [6.806, 6.379, 14.632], [7.31, 9.97, 7.272], [1.245, 6.324, 10.109], [6.622, 1.372, 14.004], [4.71, 5.647, 6.4], [8.336, 2.931, 10.294], [0.608, 2.029, 8.045], [0.932, 1.259, 5.535], [1.122, 0.713, 10.323], [3.703, 7.352, 8.078], [5.194, 3.252, 10.903], [5.804, 9.42, 7.34], [2.602, 2.859, 10.116], [6.281, 3.755, 12.01], [8.168, 1.87, 6.89], [0.001, 1.502, 9.456], [9.794, 10.191, 6.767], [8.294, 9.436, 11.059], [9.932, 7.786, 12.515], [9.564, 4.064, 17.549], [0.265, 6.257, 5.646], [1.03, 7.616, 7.719], [5.348, 8.243, 6.272], [2.071, 10.156, 7.189], [5.714, 8.797, 8.844], [7.937, 3.423, 7.264], [9.928, 2.653, 10.444], [8.584, 0.428, 7.514], [2.646, 1.281, 10.419], [3.881, 3.845, 10.156], [1.959, 5.778, 11.465], [6.418, 3.913, 7.087], [10.377, 4.962, 6.553], [2.784, 7.264, 5.662], [4.5, 7.518, 10.672], [7.22, 1.509, 15.447], [7.761, 3.973, 11.367], [9.096, 7.446, 15.444], [0.256, 6.779, 8.884], [4.521, 0.126, 12.427], [7.05, 9.17, 19.055], [2.973, 2.084, 6.966], [9.505, 7.45, 9.816], [0.846, 8.879, 5.32], [2.524, 7.034, 12.352], [8.918, 4.305, 6.309], [7.349, 0.187, 11.492], [3.529, 0.406, 24.616], [10.149, 7.404, 23.153], [6.015, 2.154, 22.853], [3.288, 5.61, 20.511], [6.013, 5.653, 22.86], [3.552, 7.426, 17.284], [4.365, 8.982, 15.54], [2.053, 4.013, 20.588], [9.527, 4.39, 14.645], [9.869, 4.014, 20.747], [0.764, 9.152, 22.86], [2.1, 7.391, 20.414], [0.762, 5.654, 22.866], [5.86, 0.342, 19.332], [7.354, 7.428, 20.824], [2.236, 2.155, 24.245], [3.202, 9.144, 20.564], [8.778, 3.903, 24.621], [8.738, 2.159, 22.657], [7.361, 0.376, 20.879], [4.53, 9.019, 19.052], [3.491, 2.161, 22.661], [4.612, 0.369, 20.947], [10.149, 3.904, 23.15], [8.43, 2.066, 20.566], [4.561, 3.942, 21.077], [8.592, 5.78, 20.525], [0.486, 3.809, 18.981], [6.014, 9.153, 22.858], [2.1, 0.432, 20.814], [7.148, 1.885, 18.878], [3.49, 9.152, 22.664], [3.527, 3.903, 24.619], [8.736, 5.653, 22.664], [2.235, 5.652, 24.25], [0.671, 0.454, 19.388], [7.274, 3.803, 20.57], [8.5, 9.144, 20.558], [2.235, 9.152, 24.248], [3.206, 2.296, 20.527], [8.778, 0.406, 24.611], [8.776, 7.404, 24.623], [7.484, 9.152, 24.246], [4.609, 7.37, 20.979], [10.152, 0.404, 23.144], [6.336, 3.902, 24.671], [3.486, 5.653, 22.663], [7.486, 2.155, 24.241], [3.526, 7.403, 24.618], [4.902, 0.404, 23.146], [6.339, 0.406, 24.671], [1.086, 3.902, 24.677], [0.619, 7.585, 18.986], [7.484, 5.652, 24.248], [2.439, 0.325, 16.321], [5.092, 7.129, 15.636], [1.089, 0.405, 24.671], [1.086, 7.406, 24.68], [6.336, 7.404, 24.673], [1.032, 2.273, 14.245], [9.918, 7.423, 21.01], [7.182, 5.703, 19.065], [4.898, 3.903, 23.146], [8.738, 9.15, 22.663], [1.54, 4.313, 16.085], [6.693, 3.958, 17.381], [0.764, 2.156, 22.858], [4.899, 7.402, 23.147], [9.595, 6.299, 18.784], [5.958, 7.376, 19.275], [4.688, 2.376, 19.139], [10.177, 0.989, 16.565], [3.691, 5.773, 15.428], [7.569, 7.088, 11.953], [0.939, 7.543, 16.931], [3.584, 9.317, 12.516], [2.189, 6.13, 16.603], [2.035, 9.454, 18.705], [4.969, 0.284, 17.453], [5.971, 3.896, 19.11], [8.167, 5.791, 16.959], [1.755, 2.174, 18.918], [6.372, 2.816, 13.292], [0.938, 0.729, 15.336], [1.766, 5.537, 18.484], [8.341, 2.286, 17.075], [9.944, 9.258, 19.064], [4.698, 5.452, 19.045], [5.763, 10.308, 11.417], [5.148, 0.639, 13.822], [10.448, 7.775, 14.37], [9.749, 1.959, 19.037], [7.678, 0.536, 13.044], [9.909, 0.41, 21.04], [3.672, 9.54, 17.177], [0.736, 4.24, 14.341], [1.119, 4.821, 12.478], [6.3, 7.15, 17.205]]}, "structure_after_r2SCAN": {"cell_angstrom": [10.5, 10.5, 30.0], "elements": "Si Si O O Si O O Si O Si Si Si O O O O Si Si O O O O Si O O O O O Si O Si O O O O O Si O Si O Si O O O O O O O O O Si O Si Si Si Si O Si O O O O O Si Si O O O O O O Si O Hf O Hf O O O O O O O O O Hf O Hf Hf O O O O O O Hf Hf O Hf Hf O O O O O O Hf Hf O Hf Hf Hf O O Hf O Hf O O Hf O Hf O O Hf Hf O Hf O O O O O O Hf O O O O Hf O Hf O O O O O O Nb O O Nb Dy O O Nb O Dy O O O O Nb O O O Nb Nb O O", "tags": "01100001000110100010110101011010010101101011100000010111000111101101010122212111112121121221121211112112222111212221222222221211222111221122111111111111111111111111111111", "positions_angstrom": [[4.136, 7.156, 6.519], [8.873, 8.016, 11.179], [0.92, 6.517, 14.434], [8.192, 3.64, 8.837], [0.783, 10.255, 6.171], [3.46, 0.611, 9.203], [5.888, 6.121, 8.737], [3.926, 7.891, 12.101], [10.328, 5.417, 8.116], [1.398, 2.364, 6.664], [1.23, 7.497, 6.09], [6.554, 6.615, 12.9], [0.372, 10.061, 14.017], [1.045, 3.868, 6.24], [3.306, 5.109, 10.979], [9.166, 0.664, 9.036], [3.33, 0.616, 7.595], [4.938, 7.411, 9.134], [5.216, 7.607, 13.087], [4.761, 0.127, 7.056], [7.432, 1.595, 10.514], [5.813, 5.33, 12.313], [5.347, 4.935, 7.715], [3.376, 1.215, 11.795], [4.253, 4.158, 8.624], [6.864, 6.487, 14.47], [7.31, 9.97, 7.272], [1.292, 6.423, 10.068], [6.652, 1.51, 13.934], [4.71, 5.647, 6.4], [8.325, 2.944, 10.283], [0.608, 2.029, 8.045], [0.932, 1.259, 5.535], [1.109, 0.713, 10.309], [3.703, 7.352, 8.078], [5.164, 3.277, 10.916], [5.804, 9.42, 7.34], [2.575, 2.878, 10.066], [6.27, 3.843, 11.97], [8.168, 1.87, 6.89], [-0.011, 1.508, 9.453], [9.794, 10.191, 6.767], [8.246, 9.503, 10.963], [9.998, 7.993, 12.365], [9.57, 4.803, 17.252], [0.265, 6.257, 5.646], [1.03, 7.616, 7.719], [5.348, 8.243, 6.272], [2.071, 10.156, 7.189], [5.714, 8.797, 8.844], [7.937, 3.423, 7.264], [9.91, 2.644, 10.454], [8.584, 0.428, 7.514], [2.621, 1.305, 10.388], [3.854, 3.862, 10.153], [1.955, 5.868, 11.426], [6.418, 3.913, 7.087], [10.377, 4.962, 6.553], [2.784, 7.264, 5.662], [4.467, 7.542, 10.641], [7.315, 1.619, 15.351], [7.759, 4.005, 11.336], [8.943, 8.025, 15.071], [0.256, 6.779, 8.884], [4.51, 0.222, 12.384], [7.141, 9.802, 18.503], [2.973, 2.084, 6.966], [9.504, 7.492, 9.736], [0.846, 8.879, 5.32], [2.548, 7.1, 12.33], [8.918, 4.305, 6.309], [7.304, 0.244, 11.414], [3.652, 1.058, 24.018], [10.272, 8.056, 22.555], [6.138, 2.807, 22.255], [3.382, 6.248, 19.938], [6.136, 6.306, 22.262], [3.493, 7.877, 16.769], [4.629, 9.318, 15.121], [2.185, 4.62, 19.993], [9.389, 4.316, 14.6], [10.009, 4.686, 20.201], [0.887, 9.804, 22.262], [2.211, 8.039, 19.848], [0.885, 6.307, 22.268], [5.981, 0.996, 18.722], [7.512, 8.078, 20.303], [2.359, 2.807, 23.647], [3.288, 9.781, 19.988], [8.901, 4.555, 24.023], [8.862, 2.812, 22.059], [7.463, 1.017, 20.304], [4.619, 9.578, 18.483], [3.614, 2.813, 22.063], [4.725, 1.002, 20.333], [10.272, 4.556, 22.552], [8.544, 2.696, 19.996], [4.693, 4.578, 20.473], [8.743, 6.419, 19.931], [0.642, 4.39, 18.433], [6.137, 9.805, 22.259], [2.202, 1.042, 20.189], [7.279, 2.522, 18.312], [3.613, 9.804, 22.066], [3.65, 4.556, 24.021], [8.859, 6.305, 22.066], [2.358, 6.305, 23.651], [0.764, 1.09, 18.738], [7.381, 4.393, 20.038], [8.616, 9.802, 19.967], [2.358, 9.805, 23.65], [3.327, 2.893, 19.93], [8.901, 1.059, 24.013], [8.899, 8.056, 24.025], [7.607, 9.804, 23.647], [4.72, 7.987, 20.419], [10.275, 1.056, 22.546], [6.46, 4.555, 24.072], [3.61, 6.305, 22.065], [7.609, 2.807, 23.643], [3.649, 8.055, 24.02], [5.025, 1.057, 22.548], [6.462, 1.058, 24.073], [1.21, 4.554, 24.079], [0.691, 8.254, 18.43], [7.607, 6.305, 23.65], [2.579, 0.635, 15.605], [5.09, 7.421, 15.343], [1.212, 1.057, 24.073], [1.209, 8.058, 24.082], [6.459, 8.057, 24.075], [1.113, 2.626, 13.846], [10.085, 8.074, 20.403], [7.219, 6.294, 18.616], [5.021, 4.556, 22.547], [8.861, 9.802, 22.064], [1.477, 4.616, 15.923], [6.754, 4.557, 16.853], [0.887, 2.808, 22.259], [5.022, 8.054, 22.549], [9.542, 7.174, 18.166], [6.088, 8.019, 18.82], [4.808, 2.974, 18.56], [10.425, 1.456, 16.315], [3.61, 6.073, 15.037], [7.635, 7.138, 11.82], [0.972, 8.177, 16.212], [3.578, 9.398, 12.495], [2.149, 6.566, 16.105], [2.123, 10.036, 18.091], [4.979, 0.874, 16.896], [6.066, 4.509, 18.598], [8.147, 6.366, 16.514], [1.92, 2.772, 18.32], [6.41, 2.994, 13.304], [0.973, 1.094, 14.901], [1.72, 6.232, 18.009], [8.53, 2.939, 16.533], [10.037, 9.926, 18.464], [4.746, 6.047, 18.453], [5.722, 10.35, 11.361], [5.159, 0.849, 13.708], [10.457, 8.202, 14.241], [9.881, 2.627, 18.479], [7.658, 0.65, 12.941], [10.027, 1.052, 20.432], [3.804, 10.02, 16.636], [0.612, 4.475, 14.206], [0.974, 4.976, 12.338], [6.342, 7.743, 16.794]]}, "notes_on_the_results": {"known_limit": "Where our DFT code holds a lanthanide's 4f shell in the core, it uses pslibrary's PAW files with an added f projector. That projector was set by agreement with VASP, so a repeat in VASP isn't wholly independent. "}, "run_times": ["melt and quench of 2 cells with the learned potential PET-MAD, 64 runs (170 atoms): 2,602 to 6,623 s each on 4 vCPUs (AMD EPYC, Intel Xeon).", "r²SCAN relaxation in our DFT code, 128 runs (170 atoms): 112 to 731 s each on 16 vCPUs (AMD EPYC, Intel Xeon).", "HSE06 single point in our DFT code, 4 runs (170 atoms): 587 to 910 s each on 16 vCPUs (AMD EPYC, Intel Xeon)."]}